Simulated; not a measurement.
{"formula": "Ti3GeO7", "space_group": "P2_1/m", "property": "lattice thermal conductivity", "of": {"temperature_K": 300}, "method": {"name": "harmonic phonons by finite displacements in r²SCAN+U", "program": "Our DFT code for the forces and phonopy 4.13 for the interpolation, with our own scripts for the force constants and sums", "known_error": "In our tests of r²SCAN, 11 of 136 crystals with a measured structure had an imaginary mode, and in 7 crystals whose lowest mode was at 20i to 73i cm⁻¹, VASP's lay within 9 cm⁻¹ of it."}, "notes": ["The remaining notes are on the crystal's structure and ground state.", "In our tests on oxides, the gap in r²SCAN with a U missed measured ones by 0.5 eV on average, and was about as often too wide as too narrow."], "caution": "Some of these results are doubtful; see the notes after them.", "structure": {"cell": {"a": 6.537, "b": 3.753, "c": 10.677, "beta": 96.82}, "sites": [["Ti", "2e", 0.0502, 0.25, 0.3936], ["Ti", "2e", 0.193, 0.25, 0.0642], ["Ti", "2e", 0.7417, 0.25, 0.1603], ["Ge", "2e", 0.4714, 0.25, 0.6206], ["O", "2e", 0.0639, 0.25, 0.2171], ["O", "2e", 0.2438, 0.25, 0.8803], ["O", "2e", 0.3475, 0.25, 0.4555], ["O", "2e", 0.4539, 0.25, 0.1275], ["O", "2e", 0.7451, 0.25, 0.334], ["O", "2e", 0.8565, 0.25, 0.9827], ["O", "2e", 0.9681, 0.25, 0.5738]], "relaxed_in": "r²SCAN+U (U = 1.4 eV on Ti)", "starting_structure": "a guess, made by putting other elements into another crystal's structure, and relaxing or resizing it with learned potentials"}, "values": {"conductivity_W_per_m_K": null}, "ground_state": {"method": "r²SCAN+U", "program": "our DFT code", "energy_above_hull_meV_per_atom": 83, "magnetic_order": "none"}, "notes_on_the_results": {"notes": ["No conductivity was calculated, since the Boltzmann equation needs every phonon to be real.", "There are imaginary modes at 8 of the 8 wavevectors that were calculated. The lowest calculated mode is 160i cm⁻¹ at Γ. It has 58% of its kinetic energy on Ge and 39% on O, and moves the atoms mostly along b. O moves furthest. So the crystal would distort at 0 K, unless zero-point motion prevents it. Heat can make such a structure stable, which harmonic phonons can't show."]}, "run_times": {"this_property": ["Our DFT code, r²SCAN+U single point (22 atoms, 96 k-points): 36 s on 4 vCPUs (AMD EPYC).", "Our DFT code, r²SCAN+U single point, 178 runs: from 11 s (22 atoms, 96 k-points) to 48 s (44 atoms, 48 k-points) on 16 vCPUs, summing to 87 min.", "Our DFT code, r²SCAN+U DFPT permittivity and Born charges with their ground state (22 atoms, 60 k-points, further k-points of its own for the field's response): 29 s on 16 vCPUs (AMD EPYC).", "phonopy, phonon spectrum and thermal properties from given force constants (22 atoms): 19 s on 4 vCPUs (Intel Xeon).", "phonopy, phonon density of states from given force constants (22 atoms): 6 s on 4 vCPUs (Intel Xeon).", "Together these used 23 vCPU-hours."]}}